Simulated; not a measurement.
{"material": "amorphous Ga₂O₃ on GaAs", "family": "amorphous insulators on silicon, germanium and other cubic channels", "design": {"channel": "GaAs", "host": "Ga", "guest": null, "share": 0.5, "nitrogen": 0}, "what": "one periodic stack of amorphous Ga₂O₃ and GaAs(001), with two interfaces", "formula": "Ga110As40O105", "method": "A stack is periodic, with two abrupt interfaces on GaAs(001), and has no native oxide, interlayer, hydrogen or fixed charge. Both of the channel's faces end in Ga. The insulator has just enough extra anions to take the electrons of the faces' cut bonds. The insulator was melted and quenched between the faces by the learned potential PET-MAD, with every mass set to 25 u, under restraints that keep the channel whole, its back bonds free of anions, the anions apart and the film unpolarised. Then r²SCAN relaxed it for up to about eight steps at one k-point, with the channel's inner planes held, and lined up the two sides by the potentials at their atoms. The insulator's edges are medians over 6 cells of the glass alone, which PET-MAD quenched and r²SCAN relaxed. They are from PBE0 with 1/ε∞ of exact exchange, in one snapshot of PET-MAD's zero-point and 300 K vibrations. The channel's edges are HSE06's at r²SCAN's lattice, with the valence edge raised as spin–orbit coupling raises r²SCAN's. The code is our DFT code, but for the channel's lattice and spin–orbit shift and the glass's ε∞, which are VASP's.", "check_against_measurements": {"summary": "This method failed its check, against internal photoemission from one group on 12 channels and photoemission from seven groups on silicon. Between channels, a change in the insulator's conduction edge over the channel's valence edge was 0.68 eV off (root mean square), where 0.5 was allowed and predicting no change gives 0.70. A change of insulator was 0.69 eV off for electrons, against 0.64, and 0.87 for holes, against 0.92. Without silica, both were about twice as far off as predicting no change. Against internal photoemission, the conduction edges of insulators other than silica lay 0.5 eV too low on silicon, on average, and 0.5 eV too high on germanium. Barriers for holes were 0.7 eV too high on average, and Al₂O₃'s and HfO₂'s on silicon 0.9 to 2.3 eV too high. Nine of the alloy channels weren't compared, SiGe among them. The channel's gap, which the barrier for electrons subtracts, is unchecked, as are the density, the permittivity and the bonds.", "properties": {}}, "caveats": ["The potential feels no long-range field, and it sets where the ions near the interface end up, and so the interface's dipole. Melting eight pairs again in r²SCAN moved their mean barriers by up to 0.7 eV, and the standard errors leave that out.", "A stack has a gap if r²SCAN gives it over 0.3 eV at its one k-point. The others are averaged in, and the mean is unsound if they are the majority.", "By our own rule, a cell is partly crystallised if its cations' strongest Bragg peak is over half a perfect crystal's. Glassy ones have 0.15 to 0.4 of it, and some lie between.", "The hybrid's gaps of these glasses can miss those of real films by about 2 eV either way. Silica's is 9.9 eV against a measured 8.9 (Afanas'ev and Stesmans, 2000)."], "this_stack": {"electron_barrier_ev": 0.279, "hole_barrier_ev": 3.176, "r2scan_gap_at_one_k_point_ev": 1.334}, "mean_of_all_stacks": {"electron_barrier_ev": 0.021, "hole_barrier_ev": 3.433, "percent_with_a_gap": 100.0}, "partly_crystallised": false, "strongest_bragg_peak_of_the_cations": 0.173, "mean_atom_of_the_channel_faces": {"bonds_to_insulator_anions": 2.062, "bonds_to_insulator_cations": 0.375, "bonds_along_the_face": 0.0, "share_with_under_four_bonds": 0.0}, "largest_force_left_ev_angstrom": 0.154, "quench_ps": 13.8, "structure_from_learned_potential": {"lattice_angstrom": [[11.336, 0.0, 0.0], [0.0, 11.336, 0.0], [0.0, 0.0, 32.916]], "sites_fractional": [["Ga", 0.9909, 0.9893, 0.42], ["Ga", 0.2631, 0.2529, 0.44], ["Ga", 0.0371, 0.5366, 0.4319], ["Ga", 0.2612, 0.7584, 0.4291], ["Ga", 0.4638, 0.9781, 0.4305], ["Ga", 0.7472, 0.2832, 0.4307], ["Ga", 0.4552, 0.4769, 0.439], ["Ga", 0.7841, 0.7725, 0.4361], ["As", 0.1357, 0.3777, 0.3923], ["As", 0.362, 0.1217, 0.3885], ["As", 0.1268, 0.868, 0.383], ["As", 0.3795, 0.6238, 0.388], ["As", 0.6078, 0.383, 0.3879], ["As", 0.8649, 0.1367, 0.3884], ["As", 0.627, 0.8741, 0.3937], ["As", 0.8806, 0.6284, 0.39], ["Ga", 0.0027, 0.2537, 0.3468], ["Ga", 0.2462, 0.9992, 0.3431], ["Ga", 0.999, 0.7464, 0.343], ["Ga", 0.252, 0.5012, 0.3452], ["Ga", 0.4968, 0.2464, 0.3457], ["Ga", 0.7459, 0.0029, 0.3463], ["Ga", 0.5056, 0.7493, 0.3462], ["Ga", 0.7463, 0.4988, 0.3461], ["As", 0.125, 0.125, 0.3014], ["As", 0.375, 0.375, 0.3014], ["As", 0.125, 0.625, 0.3014], ["As", 0.375, 0.875, 0.3014], ["As", 0.625, 0.125, 0.3014], ["As", 0.875, 0.375, 0.3014], ["As", 0.625, 0.625, 0.3014], ["As", 0.875, 0.875, 0.3014], ["Ga", 0.0, 0.0, 0.2583], ["Ga", 0.25, 0.25, 0.2583], ["Ga", 0.0, 0.5, 0.2583], ["Ga", 0.25, 0.75, 0.2583], ["Ga", 0.5, 0.0, 0.2583], ["Ga", 0.75, 0.25, 0.2583], ["Ga", 0.5, 0.5, 0.2583], ["Ga", 0.75, 0.75, 0.2583], ["As", 0.125, 0.375, 0.2153], ["As", 0.375, 0.125, 0.2153], ["As", 0.125, 0.875, 0.2153], ["As", 0.375, 0.625, 0.2153], ["As", 0.625, 0.375, 0.2153], ["As", 0.875, 0.125, 0.2153], ["As", 0.625, 0.875, 0.2153], ["As", 0.875, 0.625, 0.2153], ["Ga", 0.0, 0.25, 0.1722], ["Ga", 0.25, 0.0, 0.1722], ["Ga", 0.0, 0.75, 0.1722], ["Ga", 0.25, 0.5, 0.1722], ["Ga", 0.5, 0.25, 0.1722], ["Ga", 0.75, 0.0, 0.1722], ["Ga", 0.5, 0.75, 0.1722], ["Ga", 0.75, 0.5, 0.1722], ["As", 0.125, 0.125, 0.1292], ["As", 0.375, 0.375, 0.1292], ["As", 0.125, 0.625, 0.1292], ["As", 0.375, 0.875, 0.1292], ["As", 0.625, 0.125, 0.1292], ["As", 0.875, 0.375, 0.1292], ["As", 0.625, 0.625, 0.1292], ["As", 0.875, 0.875, 0.1292], ["Ga", 0.9999, 0.9995, 0.0861], ["Ga", 0.2549, 0.2515, 0.0851], ["Ga", 0.999, 0.4985, 0.0834], ["Ga", 0.2577, 0.7445, 0.0866], ["Ga", 0.4967, 0.0042, 0.0862], ["Ga", 0.7553, 0.2483, 0.0838], ["Ga", 0.5005, 0.4954, 0.0848], ["Ga", 0.7561, 0.7451, 0.086], ["As", 0.1236, 0.3617, 0.0416], ["As", 0.3866, 0.136, 0.0383], ["As", 0.1418, 0.8831, 0.0478], ["As", 0.3694, 0.6126, 0.0397], ["As", 0.6344, 0.3807, 0.0403], ["As", 0.8797, 0.1163, 0.0383], ["As", 0.6207, 0.8717, 0.0484], ["As", 0.8869, 0.6365, 0.0392], ["Ga", 0.0255, 0.2179, 0.9935], ["Ga", 0.2417, 0.0209, 0.0014], ["Ga", 0.0496, 0.753, 0.0003], ["Ga", 0.2121, 0.5098, 0.9972], ["Ga", 0.5459, 0.2309, 0.9953], ["Ga", 0.7384, 0.9868, 0.0019], ["Ga", 0.5106, 0.7356, 0.0054], ["Ga", 0.7395, 0.5332, 0.998], ["O", 0.8855, 0.0029, 0.6762], ["O", 0.9966, 0.3385, 0.9574], ["O", 0.1024, 0.0683, 0.4476], ["O", 0.0349, 0.3434, 0.556], ["O", 0.3172, 0.7726, 0.8206], ["O", 0.2957, 0.4447, 0.6202], ["Ga", 0.9844, 0.7472, 0.7551], ["Ga", 0.5234, 0.7454, 0.585], ["Ga", 0.4283, 0.694, 0.7897], ["Ga", 0.627, 0.0016, 0.5608], ["O", 0.7976, 0.5133, 0.6575], ["O", 0.8571, 0.1477, 0.8306], ["O", 0.724, 0.3672, 0.8811], ["Ga", 0.2633, 0.586, 0.584], ["Ga", 0.6558, 0.7734, 0.9406], ["O", 0.0973, 0.6077, 0.8473], ["Ga", 0.8657, 0.0974, 0.8845], ["O", 0.9238, 0.7823, 0.5365], ["Ga", 0.1495, 0.6719, 0.6746], ["Ga", 0.596, 0.4177, 0.9141], ["Ga", 0.7256, 0.5228, 0.4796], ["Ga", 0.2528, 0.4379, 0.6745], ["Ga", 0.708, 0.5202, 0.7077], ["O", 0.9783, 0.3687, 0.7984], ["Ga", 0.4574, 0.1711, 0.799], ["O", 0.5914, 0.4026, 0.7085], ["O", 0.57, 0.7025, 0.8181], ["Ga", 0.596, 0.8459, 0.8515], ["O", 0.018, 0.5841, 0.7675], ["O", 0.5093, 0.3976, 0.857], ["O", 0.0161, 0.0087, 0.5294], ["O", 0.6814, 0.6851, 0.5816], ["O", 0.341, 0.9952, 0.694], ["Ga", 0.2372, 0.6874, 0.8588], ["O", 0.7039, 0.0551, 0.8831], ["Ga", 0.3175, 0.9518, 0.8392], ["Ga", 0.8568, 0.3679, 0.9215], ["O", 0.6062, 0.6522, 0.6922], ["O", 0.4111, 0.3145, 0.4598], ["Ga", 0.7875, 0.0829, 0.6365], ["O", 0.7052, 0.4515, 0.7931], ["O", 0.1217, 0.0995, 0.9708], ["Ga", 0.0306, 0.0106, 0.5865], ["O", 0.3287, 0.3097, 0.7002], ["Ga", 0.0424, 0.726, 0.5791], ["O", 0.6262, 0.9077, 0.7049], ["Ga", 0.3752, 0.1551, 0.684], ["O", 0.2084, 0.9195, 0.8791], ["O", 0.7552, 0.6872, 0.4837], ["O", 0.365, 0.8627, 0.4596], ["O", 0.2807, 0.9486, 0.9529], ["O", 0.5657, 0.5241, 0.4789], ["Ga", 0.193, 0.3251, 0.5399], ["Ga", 0.9428, 0.6036, 0.8711], ["Ga", 0.9976, 0.2517, 0.602], ["O", 0.8877, 0.8951, 0.4543], ["O", 0.9736, 0.4501, 0.8913], ["O", 0.4796, 0.042, 0.7653], ["O", 0.1612, 0.254, 0.8934], ["O", 0.4794, 0.0568, 0.4802], ["Ga", 0.6987, 0.6178, 0.8038], ["Ga", 0.7839, 0.6452, 0.6256], ["O", 0.7734, 0.2814, 0.558], ["O", 0.1573, 0.6627, 0.6187], ["O", 0.1243, 0.141, 0.5928], ["O", 0.7428, 0.093, 0.7552], ["O", 0.7591, 0.01, 0.5236], ["O", 0.0505, 0.8431, 0.7921], ["O", 0.8015, 0.7648, 0.6621], ["O", 0.2227, 0.3769, 0.8153], ["O", 0.8526, 0.8439, 0.74], ["Ga", 0.1868, 0.5789, 0.4995], ["Ga", 0.0645, 0.1324, 0.4952], ["O", 0.6495, 0.6657, 0.9835], ["O", 0.2969, 0.7078, 0.9118], ["Ga", 0.9064, 0.85, 0.9253], ["O", 0.0456, 0.4865, 0.4864], ["O", 0.3478, 0.1294, 0.838], ["O", 0.2542, 0.9419, 0.6095], ["O", 0.3182, 0.2454, 0.561], ["Ga", 0.1002, 0.4856, 0.8076], ["O", 0.1661, 0.6796, 0.5441], ["O", 0.3261, 0.5452, 0.8598], ["Ga", 0.1091, 0.3842, 0.9187], ["O", 0.6383, 0.0974, 0.9776], ["O", 0.2761, 0.0217, 0.5331], ["Ga", 0.2149, 0.2271, 0.8436], ["Ga", 0.4437, 0.5111, 0.5222], ["O", 0.8497, 0.5993, 0.8248], ["Ga", 0.8915, 0.9179, 0.5102], ["O", 0.5117, 0.3669, 0.5363], ["Ga", 0.3855, 0.4363, 0.8219], ["O", 0.7446, 0.4521, 0.9502], ["Ga", 0.8748, 0.4881, 0.7762], ["O", 0.832, 0.2026, 0.9263], ["O", 0.4988, 0.8172, 0.9553], ["Ga", 0.6062, 0.046, 0.7286], ["O", 0.0082, 0.8666, 0.6114], ["O", 0.2566, 0.4733, 0.541], ["O", 0.5564, 0.2688, 0.9387], ["O", 0.4297, 0.3184, 0.7793], ["O", 0.1114, 0.5146, 0.6871], ["Ga", 0.7139, 0.0735, 0.8151], ["O", 0.6696, 0.2218, 0.4766], ["O", 0.1794, 0.2496, 0.4901], ["O", 0.9231, 0.2236, 0.4955], ["Ga", 0.9441, 0.4402, 0.677], ["Ga", 0.1003, 0.9911, 0.7868], ["O", 0.8106, 0.503, 0.528], ["O", 0.6782, 0.9915, 0.6119], ["O", 0.2414, 0.4579, 0.9427], ["O", 0.4239, 0.6219, 0.5655], ["Ga", 0.6213, 0.297, 0.5714], ["O", 0.0343, 0.7648, 0.6979], ["O", 0.4178, 0.5368, 0.7779], ["O", 0.5471, 0.3313, 0.6201], ["O", 0.5348, 0.1626, 0.6963], ["Ga", 0.4396, 0.4184, 0.7333], ["O", 0.451, 0.9069, 0.8719], ["Ga", 0.6474, 0.351, 0.8319], ["O", 0.9045, 0.6991, 0.9112], ["Ga", 0.2803, 0.087, 0.5847], ["O", 0.4987, 0.5263, 0.9357], ["Ga", 0.3865, 0.3142, 0.6057], ["O", 0.8542, 0.429, 0.724], ["O", 0.3459, 0.5523, 0.4784], ["O", 0.9056, 0.1141, 0.5989], ["O", 0.1155, 0.6235, 0.981], ["O", 0.9697, 0.9841, 0.8987], ["O", 0.6788, 0.7638, 0.8881], ["O", 0.0166, 0.3291, 0.6485], ["O", 0.7545, 0.6357, 0.7491], ["Ga", 0.6178, 0.2833, 0.6706], ["Ga", 0.8149, 0.6619, 0.5425], ["Ga", 0.8638, 0.0066, 0.7326], ["O", 0.2632, 0.9732, 0.7836], ["Ga", 0.5096, 0.2198, 0.4966], ["O", 0.1035, 0.1314, 0.8192], ["Ga", 0.9289, 0.3905, 0.5117], ["O", 0.0389, 0.8602, 0.9577], ["Ga", 0.3719, 0.8526, 0.9201], ["Ga", 0.6686, 0.155, 0.925], ["O", 0.5145, 0.8808, 0.5491], ["Ga", 0.3934, 0.9426, 0.5113], ["Ga", 0.3562, 0.5491, 0.9149], ["Ga", 0.9366, 0.8525, 0.6629], ["O", 0.2841, 0.7571, 0.6852], ["O", 0.1439, 0.6611, 0.4516], ["Ga", 0.4442, 0.6862, 0.6899], ["O", 0.9124, 0.6296, 0.5913], ["O", 0.6696, 0.9236, 0.8116], ["O", 0.3732, 0.5346, 0.6975], ["O", 0.9912, 0.085, 0.7559], ["Ga", 0.3307, 0.8785, 0.6499], ["O", 0.5647, 0.1509, 0.5487], ["O", 0.8239, 0.4117, 0.4559], ["O", 0.7585, 0.2248, 0.6592], ["O", 0.3596, 0.1672, 0.6297], ["Ga", 0.9735, 0.2053, 0.7966], ["Ga", 0.713, 0.7758, 0.7124], ["O", 0.4582, 0.7745, 0.6363], ["Ga", 0.3719, 0.9293, 0.7445], ["O", 0.6097, 0.1976, 0.8174], ["Ga", 0.7783, 0.1731, 0.5166], ["Ga", 0.1281, 0.9738, 0.9262], ["O", 0.7734, 0.8858, 0.9575], ["O", 0.4364, 0.7801, 0.7423]]}, "structure_after_r2scan": {"lattice_angstrom": [[11.336, 0.0, 0.0], [0.0, 11.336, 0.0], [0.0, 0.0, 32.916]], "sites_fractional": [["Ga", 0.994, 0.9873, 0.4258], ["Ga", 0.2628, 0.2499, 0.4418], ["Ga", 0.0422, 0.5404, 0.4286], ["Ga", 0.2619, 0.7579, 0.4276], ["Ga", 0.4655, 0.9687, 0.4276], ["Ga", 0.7535, 0.2779, 0.4291], ["Ga", 0.4554, 0.4717, 0.4409], ["Ga", 0.7827, 0.7692, 0.437], ["As", 0.1407, 0.3777, 0.392], ["As", 0.3613, 0.1195, 0.3893], ["As", 0.1253, 0.8709, 0.3843], ["As", 0.3834, 0.6219, 0.3885], ["As", 0.6087, 0.3803, 0.3887], ["As", 0.8724, 0.1331, 0.3899], ["As", 0.63, 0.8711, 0.3927], ["As", 0.8806, 0.6295, 0.3897], ["Ga", 0.0053, 0.2544, 0.3469], ["Ga", 0.2452, 0.999, 0.3431], ["Ga", 0.9997, 0.7482, 0.3431], ["Ga", 0.2543, 0.5023, 0.3449], ["Ga", 0.4958, 0.2454, 0.3457], ["Ga", 0.7487, 0.0035, 0.3465], ["Ga", 0.5058, 0.7488, 0.3457], ["Ga", 0.7463, 0.4987, 0.3463], ["As", 0.125, 0.125, 0.3014], ["As", 0.375, 0.375, 0.3014], ["As", 0.125, 0.625, 0.3014], ["As", 0.375, 0.875, 0.3014], ["As", 0.625, 0.125, 0.3014], ["As", 0.875, 0.375, 0.3014], ["As", 0.625, 0.625, 0.3014], ["As", 0.875, 0.875, 0.3014], ["Ga", 0.0, 0.0, 0.2583], ["Ga", 0.25, 0.25, 0.2583], ["Ga", 0.0, 0.5, 0.2583], ["Ga", 0.25, 0.75, 0.2583], ["Ga", 0.5, 0.0, 0.2583], ["Ga", 0.75, 0.25, 0.2583], ["Ga", 0.5, 0.5, 0.2583], ["Ga", 0.75, 0.75, 0.2583], ["As", 0.125, 0.375, 0.2153], ["As", 0.375, 0.125, 0.2153], ["As", 0.125, 0.875, 0.2153], ["As", 0.375, 0.625, 0.2153], ["As", 0.625, 0.375, 0.2153], ["As", 0.875, 0.125, 0.2153], ["As", 0.625, 0.875, 0.2153], ["As", 0.875, 0.625, 0.2153], ["Ga", 0.0, 0.25, 0.1722], ["Ga", 0.25, 0.0, 0.1722], ["Ga", 0.0, 0.75, 0.1722], ["Ga", 0.25, 0.5, 0.1722], ["Ga", 0.5, 0.25, 0.1722], ["Ga", 0.75, 0.0, 0.1722], ["Ga", 0.5, 0.75, 0.1722], ["Ga", 0.75, 0.5, 0.1722], ["As", 0.125, 0.125, 0.1292], ["As", 0.375, 0.375, 0.1292], ["As", 0.125, 0.625, 0.1292], ["As", 0.375, 0.875, 0.1292], ["As", 0.625, 0.125, 0.1292], ["As", 0.875, 0.375, 0.1292], ["As", 0.625, 0.625, 0.1292], ["As", 0.875, 0.875, 0.1292], ["Ga", 0.9991, 0.0002, 0.0857], ["Ga", 0.2534, 0.2513, 0.085], ["Ga", 0.9982, 0.4988, 0.0834], ["Ga", 0.2562, 0.7455, 0.0863], ["Ga", 0.4951, 0.005, 0.0862], ["Ga", 0.7545, 0.2479, 0.0839], ["Ga", 0.4995, 0.4958, 0.0849], ["Ga", 0.7552, 0.7456, 0.0861], ["As", 0.1201, 0.3605, 0.0413], ["As", 0.3819, 0.1338, 0.0379], ["As", 0.1395, 0.8832, 0.0468], ["As", 0.3653, 0.6104, 0.0396], ["As", 0.6319, 0.3793, 0.0406], ["As", 0.8752, 0.1149, 0.0377], ["As", 0.6179, 0.8706, 0.0485], ["As", 0.8845, 0.6362, 0.0389], ["Ga", 0.0195, 0.2184, 0.9931], ["Ga", 0.2363, 0.0208, 0.9996], ["Ga", 0.0444, 0.7521, 0.0001], ["Ga", 0.2075, 0.5088, 0.997], ["Ga", 0.5397, 0.23, 0.9962], ["Ga", 0.732, 0.9857, 0.0013], ["Ga", 0.5075, 0.7336, 0.0062], ["Ga", 0.735, 0.5319, 0.9986], ["O", 0.87, 0.9934, 0.6787], ["O", 0.9862, 0.3396, 0.9571], ["O", 0.104, 0.0524, 0.4574], ["O", 0.0288, 0.3703, 0.5533], ["O", 0.3015, 0.7731, 0.82], ["O", 0.3008, 0.4523, 0.618], ["Ga", 0.9715, 0.7422, 0.7548], ["Ga", 0.5096, 0.7534, 0.5847], ["Ga", 0.4093, 0.6951, 0.7878], ["Ga", 0.6266, 0.013, 0.562], ["O", 0.7429, 0.4932, 0.6528], ["O", 0.8427, 0.146, 0.8306], ["O", 0.7094, 0.3662, 0.8811], ["Ga", 0.2496, 0.5891, 0.5835], ["Ga", 0.6497, 0.7687, 0.9402], ["O", 0.0807, 0.6097, 0.8452], ["Ga", 0.8553, 0.0991, 0.8847], ["O", 0.9075, 0.7689, 0.5371], ["Ga", 0.1364, 0.6644, 0.6754], ["Ga", 0.5862, 0.4202, 0.9156], ["Ga", 0.7219, 0.5149, 0.4784], ["Ga", 0.2604, 0.4445, 0.6723], ["Ga", 0.6766, 0.5236, 0.7063], ["O", 0.9594, 0.3658, 0.7958], ["Ga", 0.4404, 0.1711, 0.7988], ["O", 0.5752, 0.3965, 0.7116], ["O", 0.5512, 0.7014, 0.8161], ["Ga", 0.5767, 0.8401, 0.8509], ["O", 0.9961, 0.5792, 0.7666], ["O", 0.4924, 0.3994, 0.8568], ["O", 0.0143, 0.9896, 0.5344], ["O", 0.6633, 0.6848, 0.5821], ["O", 0.324, 0.0027, 0.691], ["Ga", 0.2213, 0.6883, 0.8585], ["O", 0.6924, 0.0575, 0.8828], ["Ga", 0.3011, 0.9502, 0.8391], ["Ga", 0.846, 0.3689, 0.9212], ["O", 0.5875, 0.66, 0.6874], ["O", 0.4166, 0.3044, 0.4623], ["Ga", 0.7988, 0.0915, 0.6391], ["O", 0.6886, 0.4491, 0.7935], ["O", 0.1146, 0.0991, 0.9702], ["Ga", 0.0481, 0.0023, 0.5904], ["O", 0.3273, 0.3124, 0.6989], ["Ga", 0.0219, 0.7158, 0.58], ["O", 0.6118, 0.9038, 0.7055], ["Ga", 0.3696, 0.1606, 0.6799], ["O", 0.1831, 0.9216, 0.8754], ["O", 0.7426, 0.6791, 0.4825], ["O", 0.3684, 0.8581, 0.459], ["O", 0.2728, 0.9497, 0.9504], ["O", 0.563, 0.5021, 0.483], ["Ga", 0.1873, 0.3251, 0.5399], ["Ga", 0.9269, 0.6056, 0.8696], ["Ga", 0.9738, 0.2645, 0.592], ["O", 0.8828, 0.8915, 0.457], ["O", 0.9605, 0.4528, 0.8907], ["O", 0.4601, 0.0442, 0.7638], ["O", 0.1438, 0.256, 0.8926], ["O", 0.491, 0.0431, 0.4779], ["Ga", 0.6806, 0.6147, 0.8041], ["Ga", 0.7605, 0.6353, 0.6265], ["O", 0.782, 0.2661, 0.5649], ["O", 0.1418, 0.6609, 0.6188], ["O", 0.1166, 0.1646, 0.5676], ["O", 0.728, 0.0876, 0.7565], ["O", 0.7596, 0.0106, 0.5264], ["O", 0.0356, 0.8403, 0.7916], ["O", 0.7916, 0.75, 0.664], ["O", 0.2034, 0.377, 0.8149], ["O", 0.8361, 0.8356, 0.7418], ["Ga", 0.1814, 0.5786, 0.4989], ["Ga", 0.0739, 0.1235, 0.5054], ["O", 0.6455, 0.6642, 0.984], ["O", 0.2863, 0.7095, 0.911], ["Ga", 0.8989, 0.8503, 0.9255], ["O", 0.045, 0.4889, 0.4824], ["O", 0.3312, 0.1282, 0.8377], ["O", 0.204, 0.9814, 0.6136], ["O", 0.3273, 0.2541, 0.5557], ["Ga", 0.0806, 0.484, 0.8062], ["O", 0.1471, 0.6749, 0.544], ["O", 0.3079, 0.5451, 0.8597], ["Ga", 0.0972, 0.3873, 0.9184], ["O", 0.6318, 0.0979, 0.9778], ["O", 0.2888, 0.0098, 0.5364], ["Ga", 0.1988, 0.2269, 0.8433], ["Ga", 0.436, 0.5173, 0.5248], ["O", 0.832, 0.5996, 0.8238], ["Ga", 0.8883, 0.9103, 0.5133], ["O", 0.5076, 0.4067, 0.5578], ["Ga", 0.3674, 0.4365, 0.822], ["O", 0.7347, 0.4537, 0.9499], ["Ga", 0.854, 0.4822, 0.7735], ["O", 0.8208, 0.204, 0.9262], ["O", 0.4933, 0.8151, 0.9561], ["Ga", 0.5921, 0.0403, 0.7302], ["O", 0.9911, 0.8575, 0.6121], ["O", 0.2524, 0.4755, 0.5405], ["O", 0.5477, 0.2714, 0.9397], ["O", 0.4111, 0.3187, 0.7799], ["O", 0.1303, 0.5137, 0.6916], ["Ga", 0.6963, 0.0725, 0.8182], ["O", 0.6784, 0.2205, 0.4766], ["O", 0.1752, 0.252, 0.4895], ["O", 0.9295, 0.219, 0.4995], ["Ga", 0.8623, 0.381, 0.6697], ["Ga", 0.0848, 0.9888, 0.7881], ["O", 0.8031, 0.4933, 0.5272], ["O", 0.6743, 0.0272, 0.6135], ["O", 0.2319, 0.4569, 0.9419], ["O", 0.4046, 0.6425, 0.563], ["Ga", 0.6276, 0.303, 0.5734], ["O", 0.0224, 0.7607, 0.6987], ["O", 0.3948, 0.5374, 0.7774], ["O", 0.5527, 0.3084, 0.6234], ["O", 0.5289, 0.1532, 0.6944], ["Ga", 0.4236, 0.4197, 0.7341], ["O", 0.4347, 0.9057, 0.872], ["Ga", 0.6299, 0.3501, 0.8325], ["O", 0.887, 0.7012, 0.9097], ["Ga", 0.2764, 0.1085, 0.5801], ["O", 0.4879, 0.5309, 0.9349], ["Ga", 0.3998, 0.3312, 0.5991], ["O", 0.8221, 0.4296, 0.7213], ["O", 0.3449, 0.5481, 0.4783], ["O", 0.9319, 0.1106, 0.6075], ["O", 0.1113, 0.6229, 0.9809], ["O", 0.9575, 0.9862, 0.8995], ["O", 0.6564, 0.7546, 0.8872], ["O", 0.985, 0.3438, 0.6394], ["O", 0.7234, 0.6331, 0.7482], ["Ga", 0.6113, 0.2791, 0.6742], ["Ga", 0.7974, 0.6515, 0.5436], ["Ga", 0.848, 0.9974, 0.7352], ["O", 0.2466, 0.9733, 0.7826], ["Ga", 0.5176, 0.2005, 0.4907], ["O", 0.0871, 0.1313, 0.819], ["Ga", 0.9314, 0.3932, 0.5067], ["O", 0.0332, 0.8575, 0.9567], ["Ga", 0.3681, 0.8489, 0.9214], ["Ga", 0.6581, 0.1568, 0.9253], ["O", 0.5197, 0.8891, 0.5498], ["Ga", 0.401, 0.9365, 0.5098], ["Ga", 0.3445, 0.5501, 0.9142], ["Ga", 0.923, 0.8436, 0.6632], ["O", 0.2652, 0.7657, 0.6819], ["O", 0.1459, 0.6624, 0.4505], ["Ga", 0.4263, 0.6986, 0.6878], ["O", 0.8903, 0.6203, 0.593], ["O", 0.6461, 0.9252, 0.812], ["O", 0.3781, 0.5411, 0.6958], ["O", 0.9751, 0.0801, 0.7563], ["Ga", 0.297, 0.8901, 0.647], ["O", 0.5669, 0.1648, 0.5451], ["O", 0.8265, 0.4071, 0.4552], ["O", 0.7664, 0.2367, 0.6658], ["O", 0.3455, 0.1829, 0.6262], ["Ga", 0.9571, 0.2026, 0.7958], ["Ga", 0.6978, 0.7724, 0.7125], ["O", 0.4334, 0.7977, 0.6329], ["Ga", 0.3515, 0.9346, 0.7421], ["O", 0.5928, 0.1972, 0.8171], ["Ga", 0.7836, 0.1721, 0.5178], ["Ga", 0.1184, 0.9743, 0.925], ["O", 0.7638, 0.8847, 0.9564], ["O", 0.415, 0.7842, 0.7408]]}, "definitions": "The barrier for holes is the channel's valence edge less the insulator's, and that for electrons is the insulator's conduction edge less the channel's. By our own rule, the glass's valence edge passes over one filled level for every 20 anions, which in oxides usually puts it 0.2 to 0.7 eV under the highest, and with nitrogen can put it further. Its conduction edge passes over up to as many empty levels that are spread over fewer than ten atoms.", "run_times": ["r²SCAN and HSE06 on the channel's crystal in our DFT code (8 atoms): 46 s on 16 vCPUs (Intel Xeon).", "melt, quench and vibrations of the glass with PET-MAD, 6 runs (125 atoms): 2,142 to 2,286 s each on 4 vCPUs (AMD EPYC).", "r²SCAN relaxation of the glass in our DFT code, 6 runs (125 atoms): 135 to 645 s each on 16 vCPUs (AMD EPYC, Intel Xeon).", "levels of the glass in our DFT code, once with HSE06 and twice with dielectric-dependent PBE0, 6 runs (125 atoms): 434 to 827 s each on 16 vCPUs (AMD EPYC).", "melt and quench of the insulator on the channel with PET-MAD, 10 runs (255 atoms): 990 to 4,998 s each on 16 vCPUs (AMD EPYC).", "r²SCAN relaxation of the stack in our DFT code, 10 runs (255 atoms): 244 to 381 s each on 16 vCPUs (AMD EPYC, Intel Xeon)."]}